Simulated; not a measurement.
{"formula": "Ca4CuAu3", "space_group": "Pmm2", "property": "optical response and colour of a metal", "method": {"name": "r²SCAN", "program": "dft", "known_error": "In our tests on 21 metals, its reflectance near 633 nm missed the measured one by 4 percentage points in the median, but by 19 to 28 in copper, TiN and AuAl₂, and in an earlier test by 38 in VN."}, "notes": ["The spectrum is that of independent particles, without local fields or spin–orbit coupling. The free electrons' damping isn't calculated, but taken as 0.1 eV. The transitions between bands are smeared by 0.1 eV, and their lifetimes, which would smooth peaks and dips, are left out.", "A reflectance is a flat surface's at normal incidence, and the colour is that of its mirror reflection in daylight. They and ε are means over polarisations. The film is free-standing and has that mean ε, and the sunlight is AM1.5G. The sphere is far smaller than the wavelength, and a value for a range is a mean over photon energy.", "r²SCAN puts the filled d bands of Au too high, so any transitions from them begin too low, in a true metal by some tenths of an eV.", "The lowest plasmon is taken as the first energy at which ε₁ rises through zero with an ε₂ under 2, or under 5 if that zero is sharp. The strongest peak of energy loss can lie far higher. Over 8 eV ε₁ often grazes zero, so the plasmon can be many eV wide, and another zero could have counted. Its energy hasn't been tested against measurement."], "values": {"unscreened_plasma_energy_of_free_electrons_eV": 4.48, "least_unscreened_plasma_energy_over_polarisations_eV": 3.74, "polarisation_of_plasmon_and_onset": "along b", "lowest_plasmon_eV": 8.32, "interband_onset_eV": null, "reflectance_percent": {"450 nm": 46, "550 nm": 51, "633 nm": 53, "650 nm": 55}, "permittivity_at_633_nm": {"ε1": -4.4, "ε2": 8.9}, "interband_ε2": {"0.5 eV": 35, "0.75 eV": 37, "1 eV": 28, "1.25 eV": 17, "1.5 eV": 13, "2 eV": 8.9, "3 eV": 6.2, "5 eV": 4.2}, "plasmonic_quality_−ε1/ε2_at_633_nm": 0.49, "colour_CIELAB": {"L*": 77, "a*": -1, "b*": 5, "C*": 5}, "sunlight_absorbed_by_an_opaque_piece_percent": 37, "daylight_through_a_10_nm_film_percent": 42, "width_of_hyperbolic_range_eV": 0.0, "absorption_of_a_small_sphere_in_water_um2_per_um3": {"400 to 700 nm": 35, "700 to 1350 nm": 7.0}, "mean_interband_ε2_from_800_to_2500_nm": 26}, "structure": {"cell": {"a": 4.061, "b": 4.485, "c": 10.937}, "sites": [["Ca", "1a", 0, 0, 0], ["Ca", "1b", 0, 0.5, 0.285], ["Ca", "1c", 0.5, 0, 0.5024], ["Ca", "1d", 0.5, 0.5, 0.7817], ["Cu", "1a", 0, 0, 0.7059], ["Au", "1b", 0, 0.5, 0.576], ["Au", "1c", 0.5, 0, 0.2232], ["Au", "1d", 0.5, 0.5, 0.0601]], "relaxed_in": "r²SCAN", "starting_structure": "a calculated one from the Alexandria database"}, "ground_state": {"method": "r²SCAN", "program": "dft", "energy_above_hull_meV_per_atom": 22, "magnetic_order": "none"}, "notes_on_the_results": {"notes": ["The free electrons' plasma energy is 4.48 eV (4.0 along a, 5.5 along b and 3.7 along c). The plasmon is given for light polarised along b, where the crystal conducts best. With the transitions between bands, the lowest plasmon lies at 8.32 eV, where that polarisation's ε₁ rises through zero and ε₂, with the free electrons' part, is 1.3.", "Up to 8 eV, the mean ε₂ of the transitions between bands has a local peak of 4.2 at 4.9 eV. For light polarised along b, the ε₂ of the transitions between bands is already over 1 at 0.3 eV, the lowest energy that is looked at, so no onset is given. A clear window, in which it stays under 1 just above the plasmon, is looked for only where the plasmon lies under 5 eV.", "At 633 nm, by axis, ε is −4.3 + 9.8i along a, −6.0 + 8.0i along b and −2.8 + 9.0i along c. Depending on the polarisation, it reflects 53% along a, 59% along b and 48% along c, a contrast of 11 points.", "Between 0.5 and 5 eV, a small sphere of it in water absorbs with its most prominent peak at 3.80 eV, where its cross-section for each volume is 73 μm² per μm³ and ε is −2.3 + 4.1i for the polarisation that absorbs most. The sphere's plasmon needs ε₁ near −3.5 and a small ε₂.", "From 3.76 eV to 6.52 eV, ε₁ is negative for one polarisation and positive for another. But to count as hyperbolic it has to be larger in size than ε₂ in both, and no such range is 0.05 eV wide. Within that stretch it comes nearest at 3.92 eV, where ε is 1.1 + 2.3i along a, −1.9 + 4.0i along b and −1.5 + 3.9i along c."]}, "run_times": {"this_property": ["r²SCAN single point with independent-particle optics (8 atoms, 288 k-points, 144-point k-mesh for the optics, 136 bands, k·p interpolation between the k-points): 2.0 min on 4 vCPUs (AMD EPYC)."]}}